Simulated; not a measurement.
{"formula": "SnO", "space_group": "P4/nmm", "property": "a dopant's or impurity's charge states, levels and formation energy", "of": {"defect": "interstitial Pt"}, "series": ["Guests between the atoms in SnO (P4/nmm)", "Pt between the atoms in different crystals"], "results": {"r²SCAN+rVV10": {"method": {"name": "r²SCAN+rVV10 supercell at one k-point, searched from several starting structures in PBEsol, corrected for its size, and set against HSE06's band edges, with the energies of the states that are stable or nearly so from a larger supercell of 100 atoms at four k-points", "program": "VASP 6.6.1 for the supercells and the alignment of the band edges, and our DFT code for the host's permittivities, gap in HSE06 and competing phases, with our own scripts for the search, the relaxations and the size correction", "known_error": "As it's run here, against 10 measured levels of interstitials (all in Si or Ge), this method was 0.08 eV off on average, or 7% of the gap (18% at worst), where guessing mid-gap is 27% off. Any that it didn't find in the gap (2) count as at its edge. That passed our mark. As it's run here, against 33 measured levels of 4d and 5d metals on a site (21 in Si or Ge), this method was 0.18 eV off on average, or 14% of the gap (35% at worst), and mostly too high, where guessing mid-gap is 26% off. Any that it didn't find in the gap (5) count as at its edge. That passed our mark. For impurities of all sorts it missed our pass mark in Ge, since it lacked over a fifth of the levels and it often mistook the change from one guest to another: 29 levels were 24% of the gap off on average, and mostly too high. The tests of the method as it's run here weren't blind: the calculation, and our rules for which values count, were refined after results on those cases had been seen, though nothing was fitted to them. Formation energies were checked only for 8 interstitial 3d metals in Si, and were 0.43 eV (16%) from measured ones on average, and mostly too low.", "formation_energies": "They are VASP's, all lowered by 0.06 eV, which is our DFT code's difference from it on single points at a charge of 0, each with its own elements. That is because VASP's PAW files here are lighter."}, "values": {"host_band_gap_in_HSE06_eV": 0.27, "stable_charges": [0], "further_charges_may_be_stable": true, "transition_levels": [], "formation_energy_with_fermi_level_at_valence_band_top_eV": {"+2": 3.48, "+1": 3.01, "0": 2.96}, "formation_energy_with_fermi_level_in_mid_gap_eV": 2.96, "growth_for_these_energies": {"favours_the_defect": "most", "chemical_potentials_from_elements_at_0_K_eV": {"Pt": -1.37}, "in_equilibrium_with": ["the phases into which the crystal would decompose, in its place", "elemental Sn", "solid PtSn₂ from the Materials Project"]}}, "bader_charges": {"method": "Bader's partition of r²SCAN+rVV10's density in our DFT code, on VASP's structures and spins, in units of e. They are usually much smaller than formal charges.", "by_the_cell's_charge": {"0": {"guest": -1.07, "nearest_neighbours": [{"element": "Sn", "count": 4, "mean_charge": 1.61, "in_the_perfect_crystal": 1.33}]}}}, "second_code": {"method": "Our DFT code repeated the stable states in r²SCAN+rVV10 as single points on VASP's structures and spins, with its own PAW files and its own energies of the elements. It then searched each for a lower electronic state, with the spin free and the atoms held. The structures, the band edges, any change in a larger supercell and any hydrogen-like estimate are taken from the first calculation, so those aren't checked.", "formation_energy_from_the_elements_in_mid_gap": {"VASP_eV": 1.65, "dft_eV": 1.59, "difference_as_percent": -3.5}, "search_by_charge": {"0": "It found no state more than 0.05 eV lower."}}}, "HSE06": {"method": {"name": "HSE06 supercell at one k-point, with the atoms relaxed from where r²SCAN+rVV10 left them after a search in PBEsol, and corrected for its size, with r²SCAN+rVV10's changes of energy in a larger supercell of 100 atoms at four k-points", "program": "Our DFT code, after the semilocal runs in VASP 6.6.1, with our own scripts for the search, the relaxations and the size correction", "known_error": "As it's run here, against 9 measured levels of interstitials (all in Si or Ge), this method was 0.13 eV off on average, or 12% of the gap (28% at worst), where guessing mid-gap is 26% off. Any that it didn't find in the gap (2) count as at its edge. That missed our pass mark, since it lacked over a fifth of the levels. It gave no value for 1 more. As it's run here, against 33 measured levels of 4d and 5d metals on a site (21 in Si or Ge), this method was 0.12 eV off on average, or 10% of the gap (32% at worst), and mostly too high, where guessing mid-gap is 26% off. Any that it didn't find in the gap (6) count as at its edge. That passed our mark. For impurities of all sorts it missed our pass mark in Ge, since it lacked over a fifth of the levels and it often mistook the change from one guest to another: 30 levels were 24% of the gap off on average, and mostly too high. The tests of the method as it's run here weren't blind: the calculation, and our rules for which values count, were refined after results on those cases had been seen, though nothing was fitted to them."}, "values": {"host_band_gap_eV": 0.33, "stable_charges": [0], "further_charges_may_be_stable": true, "transition_levels": []}}, "DD-RSH-CAM": {"method": {"name": "DD-RSH-CAM supercell at one k-point, with the atoms relaxed from where r²SCAN+rVV10 left them after a search in PBEsol, and corrected for its size, with r²SCAN+rVV10's changes of energy in a larger supercell of 100 atoms at four k-points", "program": "Our DFT code, after the semilocal runs in VASP 6.6.1, with our own scripts for the search, the relaxations and the size correction", "known_error": "As it's run here, against 9 measured levels of interstitials (all in Si or Ge), this method was 0.23 eV off on average, or 20% of the gap (54% at worst), and mostly too high, where guessing mid-gap is 26% off. Any that it didn't find in the gap (2) count as at its edge. That missed our pass mark, since it lacked over a fifth of the levels. It gave no value for 1 more. As it's run here, against 31 measured levels of 4d and 5d metals on a site (21 in Si or Ge), this method was 0.17 eV off on average, or 13% of the gap (32% at worst), and mostly too high, where guessing mid-gap is 25% off. Any that it didn't find in the gap (6) count as at its edge. That passed our mark. It gave no value for 2 more. For impurities of all sorts it missed our pass mark in Ge, since it lacked over a fifth of the levels and it often mistook the change from one guest to another: 30 levels were 23% of the gap off on average, and mostly too high. The tests of the method as it's run here weren't blind: the calculation, and our rules for which values count, were refined after results on those cases had been seen, though nothing was fitted to them."}, "values": {"host_band_gap_eV": 0.56, "stable_charges": [1, 0], "further_charges_may_be_stable": true, "transition_levels": [{"charges": "+1/0", "above_valence_band_eV": 0.02, "below_conduction_band_eV": 0.54}]}}}, "agreement": "The functionals r²SCAN+rVV10, HSE06 and DD-RSH-CAM disagree on whether this defect can turn positive (a donor level): in r²SCAN+rVV10 and HSE06 it is stable at a charge of 0; in DD-RSH-CAM at +1 and 0. A level counts here however deep it is, and needn't dope the crystal. Further charges may be stable in each. No level has a value in two of them. These results aren't independent: the hybrids start from r²SCAN+rVV10's structures and spins, or from each other's, and try no other charge, and r²SCAN+rVV10 takes HSE06's band edges.", "formation_energy_from_the_elements_in_mid_gap": {"about": "The guest comes from its element at 0 K, and any atom that it replaces returns to its own, so no compound limits their chemical potentials. The Fermi level is in the middle of HSE06's gap, and each method has its own lowest charge there. The elements have r²SCAN's structures and magnetic orders in each method, but for weak moments and moves worth under 0.05 eV, and any change that r²SCAN found in a larger supercell is added in each. Unless it's noted otherwise, the r²SCAN and rev-vdW-DF2 values are VASP's, shifted by our DFT code's difference from it on single points in r²SCAN. The HSE06 value comes from the same code and supercells as its levels, with no dispersion forces. The rev-vdW-DF2 value comes from single points in VASP on r²SCAN's structures and spins, at each charge within 0.5 eV of the lowest in r²SCAN. HSE06's and rev-vdW-DF2's formation energies haven't been checked against measurements. HSE06's value rests on elemental Pt, and a hybrid is poorly suited to a metal with partly filled d bands.", "r²SCAN+rVV10": {"program": "VASP, shifted towards our DFT code", "charge": 0, "energy_eV": 1.59}, "HSE06": {"program": "our DFT code", "charge": 0, "energy_eV": 1.42, "by_charge_with_fermi_level_at_valence_band_top_eV": {"0": 1.42}}, "rev-vdW-DF2": {"program": "VASP, shifted towards our DFT code", "charge": 0, "energy_eV": 2.03}, "agreement": {"on_the_sign": "they agree", "spread_eV": 0.61, "spread_as_percent_of_the_mean_size": 36}}, "explaining_quantities": {"about": "These are for the first supercell, and the charges that came out stable, except those whose energy is only an estimate. Each functional relaxes from the last one's structure, and stops once it's predicted to gain under 8 meV more (16 in r²SCAN, after its first step), so distances may be a few hundredths of an Å off its own minimum, or still the last one's. One k-point can split bonds that should be equal, by as much as 6% for a soft centre in a narrow gap, and so a splitting of that size doesn't show a real distortion. A guest's move off its site may be false too. Orbitals are Kohn–Sham ones at the supercell's one k-point, which misses the band edges, and count from that functional's own valence-band top with no correction for the cell's charge, so they aren't transition levels. The nearest atoms needn't all be bonded.", "host_band_edges_on_r²SCAN+rVV10's_structure_with_the_mean_potentials_aligned": {"r²SCAN+rVV10": {"valence_band_top_eV": 0.0, "conduction_band_bottom_eV": 0.03}, "HSE06": {"valence_band_top_eV": -0.16, "conduction_band_bottom_eV": 0.11}}, "host_static_permittivity_in_r²SCAN_principal_values": [12.6, 22.2, 22.2], "r²SCAN+rVV10": {"moments_and_shares": "within VASP's atomic spheres", "by_charge": {"0": {"nearest_atoms_Å": {"Sn": [2.47, 2.49, 2.49, 2.49], "O": [3.05, 3.06]}, "largest_move_of_a_host_atom_Å": 0.68, "the_cell's_moment_μB": 0, "highest_filled_orbital": {"eV": -0.21, "percent_on_the_guest": 15}, "lowest_empty_orbital": {"eV": 1.19, "percent_on_the_guest": 5}}}}, "HSE06": {"moments_and_shares": "Hirshfeld's and Voronoi's, in our DFT code", "by_charge": {"0": {"nearest_atoms_Å": {"Sn": [2.48, 2.49, 2.5, 2.5], "O": [3.06, 3.07]}, "largest_move_of_a_host_atom_Å": 0.69, "the_cell's_moment_μB": 0, "highest_filled_orbital": {"eV": -0.31, "percent_on_the_guest": 10}, "lowest_empty_orbital": {"eV": 1.59, "percent_on_the_guest": 3}}}}, "DD-RSH-CAM": {"moments_and_shares": "Hirshfeld's and Voronoi's, in our DFT code", "by_charge": {"+1": {"nearest_atoms_Å": {"Sn": [2.5, 2.5, 2.5, 2.51], "O": [2.87, 2.9]}, "largest_move_of_a_host_atom_Å": 0.52, "the_cell's_moment_μB": 1, "moment_on_the_guest_μB": 0.18, "highest_filled_orbital": {"eV": -0.25, "percent_on_the_guest": 9}, "lowest_empty_orbital": {"eV": 0.54, "percent_on_the_guest": 17}}, "0": {"nearest_atoms_Å": {"Sn": [2.48, 2.48, 2.49, 2.49], "O": [3.01, 3.02]}, "largest_move_of_a_host_atom_Å": 0.64, "the_cell's_moment_μB": 0, "highest_filled_orbital": {"eV": -0.28, "percent_on_the_guest": 9}, "lowest_empty_orbital": {"eV": 1.83, "percent_on_the_guest": 3}}}}}, "structure": {"host": {"relaxed_in": "r²SCAN+rVV10", "relaxed_by": "our DFT code", "origin_choice": 2, "cell": {"a": 3.795, "c": 4.767}, "sites": [["Sn", "2c", 0.25, 0.25, 0.2403], ["O", "2a", 0.75, 0.25, 0]], "starting_structure": "a measured one from the Crystallography Open Database"}, "defect_in_r²SCAN+rVV10": {"supercell_vectors_Å": [[7.589, -3.795, 4.767], [3.795, 7.589, -4.767], [-3.795, 7.589, 4.767]], "the_16_nearest_atoms_from_the_guest_by_charge_Å": {"0": [["Sn", -1.78, 0.05, -1.71], ["Sn", -0.02, -1.82, 1.69], ["Sn", 0.0, 1.82, 1.7], ["Sn", 1.87, 0.05, -1.65], ["O", 0.05, 0.05, -3.05], ["O", 0.0, -0.01, 3.06], ["O", 1.93, -1.9, -2.59], ["O", -1.86, -1.88, -2.68], ["O", 1.94, -1.89, 2.61], ["O", 1.94, 1.91, 2.65], ["O", 1.93, 1.98, -2.62], ["O", -1.93, 1.93, 2.66], ["O", -1.93, -1.92, 2.67], ["O", -1.9, 1.97, -2.69], ["Sn", 1.82, -3.63, -1.19], ["Sn", 3.65, -1.79, 1.17]]}}}, "notes": {"on all the methods": ["Charges from +4 to 0 were calculated, in a supercell of 48 atoms whose images lie 9.7 Å apart. There, at one mean-value k-point, away from Γ, VASP relaxed 52 defect structures with PBEsol, and then, with r²SCAN+rVV10, the best at each charge that the defect held. A relaxation stops, often at its first step in the second functional, once it is predicted to gain under 4 meV more in the first or 8 meV in the second (16 after its first step), and that gain is counted. One that runs out of steps may have up to 50 meV left. The size correction (after Kumagai and Oba) uses a static permittivity of 13 to 22 by axis. That permittivity may not be converged. Of the structures in PBEsol, 36 began from random places, at charges of +2, +1 and 0, and two of these came to no usable end. Where PBEsol left other forms near the best there, the lowest few were relaxed in r²SCAN+rVV10 too. Last, three in PBEsol began from the best structure of a nearby charge. That stage found no clearly lower state that is counted.", "Only its likeliest places and some random ones were calculated, so a lower one may have been missed.", "A guest that takes a host atom's site, and leaves that atom between the others, can count as this defect too, but the search often misses such forms. The values aren't compared with those of the two as separate defects, which may cost less.", "Only the nearest neighbours are listed, so longer bonds may be left out.", "Every value leaves out spin–orbit coupling. It is strong in the 5d shell of Pt, so any level or spin that involves that shell is less sure.", "The host was relaxed with its symmetry kept. On a coarser k-mesh that both codes took, VASP's gap with the supercell's PAW files differs from our DFT code's in HSE06 by +0.017 eV (+6.2%), and in DD-RSH-CAM by +0.030 eV (+8.4%).", "DD-RSH-CAM's share of exact exchange comes from the electronic permittivity in r²SCAN, and wasn't made self-consistent. Fitted to the screening in the random-phase approximation on r²SCAN's bands, its inverse range is 1.30 Å⁻¹.", "The search can still miss a lower structure. In 91 settled defects of a random sample, twelve further random starting structures at each charge that they held lowered the least energy at some Fermi level by over 0.1 eV in 11, in r²SCAN's first supercell. The median of those falls was 0.4 eV (17% of the gap), and the largest 1.9 eV. Counting unstable charges too, 27 of 424 states fell by over 0.1 eV. This record's values include no such further random structures.", "To scale any error here, 0.1 eV is 37% of this crystal's gap in HSE06. The tests and other runs of ours that the methods' notes cite mostly used earlier builds of the programs."], "on r²SCAN+rVV10": ["Aligned by the mean electrostatic potential, HSE06's valence-band top lies 0.16 eV below r²SCAN+rVV10's, and its conduction-band bottom 0.08 eV above r²SCAN+rVV10's, whose gap is 0.03 eV with the supercell's settings. Since its bands meet or nearly do, r²SCAN+rVV10's edges needn't be the same states as HSE06's, so whatever rests on them is rough. Unless it is said below, a deep level stays put while those edges move, so its depth changes by that edge's shift.", "With r²SCAN+rVV10, VASP also relaxed the states that are stable or nearly so in a larger supercell, of 100 atoms whose images lie 12.3 Å apart, and corrected them likewise. That changed their energies by +0.03 eV at +1 and +0.01 eV at 0. In that cell they and the perfect crystal were last relaxed with four k-points in place of one, which by itself changed their energies by up to 0.09 eV. The results include those changes, while the structures are the first cell's. Any other charge takes the change of the nearest one that was repeated. Counting from the valence-band top, the first cell alone gave no level in the gap.", "The defect is neutral at every Fermi level, with no level in the gap. No positive state was found to be stable in the gap (though the crossing (+1/0) lies only 0.05 eV inside the valence band).", "At a charge of 0, it has 4 Sn at 2.49 Å.", "At a charge of +2 it or the atoms near it can rearrange, but the best such structure that was found misses being stable by 0.52 eV where it comes nearest: it has 1 O at 2.35 Å and 4 Sn at 2.51 to 2.55 Å.", "These energies put the crystal 40 meV per atom above its competing phases of other formulas, so it is taken as level with them, which narrows the chemical potentials' range or fixes them. From its element at 0 K, whatever else that would form, it costs 1.37 eV less.", "Where Pt has a partly filled d or f shell, its levels are less sure, since r²SCAN misplaces such a shell. No run was made at a negative charge, since the search stops where PBEsol shows no level of the defect's own for more electrons, so such a state isn't ruled out.", "O₂ is taken as no richer than at 1000 K and 1 bar, and all else is at 0 K.", "The chemical potentials rest on energies at 0 K in r²SCAN+rVV10, by our DFT code, of the elements, the host and any competing phases, each relaxed within its symmetry and searched for lower magnetic states in small cells. Those phases were picked from lists of known and predicted crystals by earlier calculations and learned potentials' estimates, so one may have been missed. Unmeasured cells that seem to be only the host with a little of the guest weren't counted."], "on HSE06": ["Our DFT code then relaxed the perfect cell and three of the defect's structures in HSE06, on the same lattice but without dispersion forces. The perfect cell's atoms moved by up to 0.02 Å, which gained 0.05 eV, and the defect's structures were given the same moves beforehand. The valence-band top and the gap of 0.33 eV are HSE06's by our DFT code for the crystal's own cell, whose atoms were relaxed likewise, but on a k-mesh and with its symmetry kept. That widened the gap by 0.06 eV.", "At each structure's end our DFT code searched for a lower electronic state, with the net spin free. The atoms were held in that search, so it can miss a state that is lower only once they have moved. For the states that count it found none more than 0.03 eV lower.", "With r²SCAN+rVV10, VASP also relaxed the states that are stable or nearly so in a larger supercell, of 100 atoms whose images lie 12.3 Å apart, and corrected them likewise. That changed their energies by +0.03 eV at +1 and +0.01 eV at 0. In that cell they and the perfect crystal were last relaxed with four k-points in place of one, which by itself changed their energies by up to 0.09 eV. HSE06 wasn't run in that cell, and its energies at those charges are given the same changes. Any other charge takes the change of the nearest one that was repeated.", "The defect is neutral at every Fermi level, with no level found in the gap. No positive state was found to be stable in the gap (though the crossing (+1/0) lies only 0.14 eV inside the valence band). No negative state was found to be stable in the gap.", "Counting from the valence-band top, the study from r²SCAN+rVV10's energies, in HSE06's gap of 0.27 eV on r²SCAN's structure, has no level in the gap.", "At a charge of 0, it has 4 Sn at 2.49 Å.", "At a charge of +2 it can rearrange, but the best such structure that was found misses being stable by 0.29 eV where it comes nearest: it has 1 O at 2.33 Å and 4 Sn at 2.50 to 2.55 Å.", "The defect's own relaxation in HSE06 gained 0.03 eV at +2, 0.01 eV at +1 and 0.02 eV at 0.", "Where Pt has a partly filled d or f shell, its levels are less sure, since its starting structures and spins come from semilocal functionals, and a hybrid too can misplace such a shell. No run was made at a negative charge, since the search stops where PBEsol shows no level of the defect's own for more electrons, so such a state isn't ruled out."], "on DD-RSH-CAM": ["Our DFT code then relaxed the perfect cell and three of the defect's structures in DD-RSH-CAM, on the same lattice but without dispersion forces. The perfect cell's atoms moved by up to 0.03 Å, which gained 0.26 eV, and the defect's structures were given the same moves beforehand. The valence-band top and the gap of 0.56 eV are DD-RSH-CAM's by our DFT code for the crystal's own cell, whose atoms were relaxed likewise, but on a k-mesh and with its symmetry kept. That widened the gap by 0.20 eV. DD-RSH-CAM's share of exact exchange falls from 100% at short range to 13% at long range, which is the inverse of the crystal's electronic permittivity, and is half way between at 0.4 Å.", "At each structure's end our DFT code searched for a lower electronic state, with the net spin free. The atoms were held in that search, so it can miss a state that is lower only once they have moved. For the states that count it found none more than 0.03 eV lower.", "With r²SCAN+rVV10, VASP also relaxed the states that are stable or nearly so in a larger supercell, of 100 atoms whose images lie 12.3 Å apart, and corrected them likewise. That changed their energies by +0.03 eV at +1 and +0.01 eV at 0. In that cell they and the perfect crystal were last relaxed with four k-points in place of one, which by itself changed their energies by up to 0.09 eV. DD-RSH-CAM wasn't run in that cell, and its energies at those charges are given the same changes. Any other charge takes the change of the nearest one that was repeated.", "As the Fermi level rises through the gap, the defect's charge goes from +1 to 0. (+1/0) lies 0.02 eV above the valence-band top and 0.54 eV below the conduction-band bottom. No negative state was found to be stable in the gap.", "Counting from the valence-band top, the study from r²SCAN+rVV10's energies, in HSE06's gap of 0.3 eV, has no level in the gap.", "At a charge of +1, with one unpaired electron, it has 4 Sn at 2.50 Å and 2 O at 2.87 to 2.90 Å. At a charge of 0, it has 4 Sn at 2.48 Å and 1 O at 3.01 Å.", "At a charge of +2 it can rearrange, but the best such structure that was found misses being stable by 0.05 eV where it comes nearest: it has 1 O at 2.35 Å and 4 Sn at 2.50 to 2.55 Å.", "The defect's own relaxation in DD-RSH-CAM gained 0.04 eV at +2, 0.03 eV at +1 and 0.03 eV at 0.", "Where Pt has a partly filled d or f shell, its levels are less sure, since its starting structures and spins come from semilocal functionals, and a hybrid too can misplace such a shell. No run was made at a negative charge, since the search stops where PBEsol shows no level of the defect's own for more electrons, so such a state isn't ruled out.", "The level (+1/0) lies so near the valence-band top that the charge +1 may not be stable. In our tests on oxides of Zn, Cd or main-group metals, DD-RSH-CAM's gap was usually wider than the measured one, in nine of them by 0.7 eV on average. So this gap may be too wide, and levels may lie nearer one edge or both than is given."]}, "run_times": ["HSE06 single point, with a search for lower states, in our DFT code (48 atoms): 163 s on 8 vCPUs (AMD EPYC).", "HSE06 relaxation, with a search for lower states, in our DFT code, 4 runs (48 to 49 atoms): 127 to 1,222 s each on 8 vCPUs (AMD EPYC, Intel Xeon).", "HSE06 band edges of the host in our DFT code (4 atoms): 5 s on 16 vCPUs (AMD EPYC).", "HSE06 relaxation of the host's own cell in our DFT code (4 atoms): 30 s on 8 vCPUs (Intel Xeon).", "HSE06 band edges of the host in our DFT code (4 atoms): 15 s on 8 vCPUs (AMD EPYC).", "DD-RSH-CAM single point, with a search for lower states, in our DFT code (48 atoms): 249 s on 8 vCPUs (AMD EPYC).", "DD-RSH-CAM relaxation, with a search for lower states, in our DFT code, 4 runs (48 to 49 atoms): 233 to 1,368 s each on 8 vCPUs (AMD EPYC, Intel Xeon).", "DD-RSH-CAM band edges of the host in our DFT code (4 atoms): 12 s on 16 vCPUs (AMD EPYC).", "DD-RSH-CAM relaxation of the host's own cell in our DFT code (4 atoms): 20 s on 8 vCPUs (AMD EPYC).", "DD-RSH-CAM band edges of the host in our DFT code (4 atoms): 45 s on 8 vCPUs (Intel Xeon).", "HSE06 single point of a reference in our DFT code (1 atoms): 17 s on 8 vCPUs (AMD EPYC).", "r²SCAN+rVV10 single point, with a search for lower states, in our DFT code, 2 runs (48 to 49 atoms): 91 to 99 s each on 8 vCPUs (AMD EPYC, Intel Xeon).", "r²SCAN+rVV10 single point of a reference in our DFT code (1 atoms): 4 s on 8 vCPUs (AMD EPYC)."]}